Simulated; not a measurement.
{"formula": "MnAl2TiO6", "space_group": "R3", "property": "lattice thermal conductivity", "of": {"temperature_K": 300}, "method": {"name": "the phonons' Boltzmann equation with three-phonon, four-phonon and isotope scattering but none by spins, and wave-like tunnelling between branches, on forces from r²SCAN+U", "program": "The DFT code, phono3py 4.13 and FourPhonon 1.3, with our own scripts for the force constants", "known_error": "In our test of r²SCAN near 300 K on 44 crystals that are bonded in three dimensions, it lay typically 13% above single crystals' measured values and 50% above polycrystals', and one in ten was off by a factor of 2. None of those was a metal or a magnet, or held hydrogen."}, "notes": ["The conductivity is a mean over directions, for the perfect lattice as it is at 0 K, whether or not that survives to this temperature.", "The force constants were fitted to the forces in 70 randomly displaced supercells, with Born charges found by perturbation theory with PBEsol+U, on the crystal as relaxed in that, with a U of 3.9 eV on Mn.", "The forces are those of the antiferromagnetic state that was calculated, at 0 K. Heat that the spins carry is left out, and so is their scattering of phonons. That scattering would lower the lattice's part, above all where the spins are disordered. In our test at 300 K, MnF₂, MnO and MnTe, and NiO and Fe₂O₃ with a U, came out at 0.7 to 1.4 times their measured conductivities, but Cr₂O₃ at 3.4 times.", "The strongest bonds set the cubic forces' share, which says little of a loosely held atom.", "The carriers' medians are weighted by the heat that each mode carries, and that of the free path needn't be the product of the other two. These medians follow whichever modes still carry the heat, so more scattering can raise them.", "Branches are counted from the lowest at each wavevector.", "The phonons' mesh has 1,089 wavevectors, and a listed mode's share of the heat is that of all its equivalent wavevectors together. The modes nearest Γ also stand for the longer waves that the mesh misses, so their shares, and those of the lowest frequencies, depend on the mesh.", "Tunnelling between branches is in the conductivity, and is left out of the shares of the heat and of the medians.", "The crystal is taken as perfectly ordered, and any mixing of its elements on one kind of site, as in a solid solution, would usually lower the conductivity, and greatly if their masses differ widely.", "The heat capacity and the diffusivity too are the vibrations' alone.", "Wavevectors q are in the reciprocal axes of the conventional cell.", "The remaining notes are on the crystal's structure and ground state.", "In our tests on oxides of divalent Mn or Ni, the gap in r²SCAN with a U was mostly too narrow, by up to 1.8 eV.", "r²SCAN+U can choose the wrong magnetic order, or give one to a crystal that really has none."], "structure": {"cell": {"a": 4.983, "c": 13.307}, "sites": [["Mn", "3a", 0, 0, 0], ["Al", "3a", 0, 0, 0.2199], ["Al", "3a", 0, 0, 0.7206], ["Ti", "3a", 0, 0, 0.514], ["O", "9b", 0.0294, 0.3421, 0.7936], ["O", "9b", 0.0717, 0.718, 0.2882]], "relaxed_in": "r²SCAN+U (U = 1.7 eV on Mn and 1.4 eV on Ti)", "starting_structure": "a calculated one from the Alexandria database"}, "values": {"conductivity_W_per_m_K": 10, "conductivity_by_axis_W_per_m_K": {"a": 10, "b": 10, "c": 9.7}, "isotopically_pure_conductivity_W_per_m_K": 10, "conductivity_in_100_nm_grains_W_per_m_K": 5.9, "conductivity_by_axis_within_one_100_nm_grain_W_per_m_K": {"a": 6.0, "b": 6.0, "c": 5.8}, "frequency_below_which_heat_is_carried_in_100_nm_grains_cm-1": {"50%": 113, "90%": 314}, "percent_of_heat_by_the_lowest_three_branches_in_100_nm_grains": 77, "lattice_thermal_diffusivity_mm2_per_s": 3.3, "isochoric_heat_capacity_MJ_per_m3_K": 3.08, "heat_carriers": {"median_free_path_nm": 65, "median_speed_km_per_s": 4.8, "median_lifetime_ps": 11, "percent_of_heat_capacity_that_carries_half_the_heat": 0.41}, "frequency_below_which_heat_is_carried_cm-1": {"50%": 88, "90%": 209}, "percent_of_heat_by_frequency_cm-1": {"0 to 50": 11, "50 to 100": 50, "100 to 150": 24, "150 to 200": 5, "200 to 250": 3, "250 to 300": 1, "300 to 350": 1, "over 350": 5}, "percent_of_heat_by_branch": {"1": 20, "2": 36, "3": 30, "4": 3, "5": 1, "6": 2, "7 to 30": 7}, "modes_that_carry_the_most_heat": [{"branch": 3, "at": "q = (1/11, 0, 0)", "equivalent_wavevectors": 6, "frequency_cm-1": 67, "speed_km_per_s": 9.4, "lifetime_ps": 31, "percent_of_heat": 10.7}, {"branch": 2, "at": "q = (1/11, 0, 0)", "equivalent_wavevectors": 6, "frequency_cm-1": 36, "speed_km_per_s": 5.1, "lifetime_ps": 48, "percent_of_heat": 5.0}, {"branch": 2, "at": "q = (1/11, 0, 1/3)", "equivalent_wavevectors": 6, "frequency_cm-1": 57, "speed_km_per_s": 5.1, "lifetime_ps": 45, "percent_of_heat": 4.8}, {"branch": 3, "at": "q = (0, 0, 1/3)", "equivalent_wavevectors": 2, "frequency_cm-1": 72, "speed_km_per_s": 8.3, "lifetime_ps": 30, "percent_of_heat": 3.8}, {"branch": 2, "at": "q = (0, 1/11, 1/3)", "equivalent_wavevectors": 6, "frequency_cm-1": 57, "speed_km_per_s": 5.1, "lifetime_ps": 30, "percent_of_heat": 3.2}, {"branch": 1, "at": "q = (0, 1/11, 1/3)", "equivalent_wavevectors": 6, "frequency_cm-1": 55, "speed_km_per_s": 5.1, "lifetime_ps": 29, "percent_of_heat": 3.1}, {"branch": 3, "at": "q = (1/11, 0, 1/3)", "equivalent_wavevectors": 6, "frequency_cm-1": 95, "speed_km_per_s": 8.4, "lifetime_ps": 11, "percent_of_heat": 3.0}, {"branch": 1, "at": "q = (1/11, 0, 0)", "equivalent_wavevectors": 6, "frequency_cm-1": 32, "speed_km_per_s": 4.6, "lifetime_ps": 33, "percent_of_heat": 2.8}], "heat_capacity_weighted_anharmonic_linewidth_percent_of_frequency": 1.7, "cubic_forces_at_classical_thermal_displacements_percent_of_harmonic": 13, "four_phonon_percent_of_heat_carrying_phonons_scattering": 4, "tunnelling_percent_of_conductivity": 5}, "ground_state": {"method": "r²SCAN+U", "program": "dft", "energy_above_hull_meV_per_atom": 60, "magnetic_order": "antiferromagnetic"}, "notes_on_the_results": {"notes": ["The conductivity would be 4% higher without four-phonon scattering, and unchanged in the relaxation-time approximation.", "Our own correction for the longest sound waves, which phono3py's mesh samples poorly, gives 16% of the conductivity.", "The grains' walls are taken to scatter every phonon. The conductivity in grains includes 0.48 W/(m K) of tunnelling, which was calculated again with the walls' scattering added to the modes' widths. The values by axis within one grain include tunnelling.", "Tunnelling isn't calculated again for the mean values without four-phonon scattering and with one isotope of each element, but is held at 0.47 W/(m K).", "By the fitted force constants, the lowest optical mode at Γ is 170 cm⁻¹, moving the atoms mostly along c, with 72% of its kinetic energy on Mn and 14% on O; and the lowest mode of the waves that double the cell, at q = (0, 1/2, 1), is 135 cm⁻¹, moving the atoms mostly along c, with 76% of its kinetic energy on Mn. A mode can be low because its atoms are heavy, so these shares needn't show which atom is held most loosely.", "A separate calculation of its harmonic spectrum, by frozen waves, found no imaginary mode at its own wavevectors."]}, "run_times": {"this_property": ["Drawing of randomly displaced supercells: 2 s on 4 vCPUs (AMD EPYC).", "r²SCAN+U single point, 74 runs (spin-polarised): from 8 s (60 atoms, 6 k-points) to 36 s (100 atoms, 2×2×2 k-mesh) on 16 vCPUs (AMD EPYC), summing to 22 min.", "PBEsol+U single point (20 atoms, 49 k-points, spin-polarised): 9 s on 4 vCPUs (AMD EPYC).", "PBEsol+U single point (20 atoms, 242 k-points, spin-polarised): 12 s on 16 vCPUs (AMD EPYC).", "PBEsol+U relaxation (20 atoms, 49 k-points, spin-polarised, 7 steps): 8 s on 16 vCPUs (AMD EPYC).", "PBEsol+U single point with band energies, 2 runs (20 atoms, 242 k-points, spin-polarised): 19 s (bands at 69 k-points) and 19 s (bands at 38 k-points) on 16 vCPUs (AMD EPYC).", "PBEsol+U DFPT permittivity and Born charges with their ground state (20 atoms, 98 k-points, further k-points of its own for the field's response, spin-polarised): 32 s on 16 vCPUs (AMD EPYC).", "phono3py and FourPhonon, phonon Boltzmann transport with three-phonon scattering and randomly sampled four-phonon processes, after a fit of force constants to given forces (10 atoms, 1,089 three-phonon q-points): 4.5 min on 16 vCPUs (AMD EPYC).", "Together these used 7.6 vCPU-hours."]}}